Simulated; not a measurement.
{"formula": "Zn4B6O12Te", "space_group": "I-43m", "property": "Seebeck coefficient against doping and temperature", "of": {"carriers": "electrons"}, "method": {"name": "Boltzmann equation at a constant relaxation time, on r²SCAN's bands with spin–orbit coupling", "program": "The DFT code and BoltzTraP2 26.3.1", "known_error": "In our only tests with gaps over 1 eV in r²SCAN, on three oxides and TiCoSb, whose gaps reach 2.2 eV, it fell short of all 14 measured coefficients, typically by a third."}, "notes": ["BoltzTraP2 interpolated the bands from 48 k-points that symmetry leaves distinct, and misses further points near the edges by about 1 meV.", "Each mass is that of one parabolic band with as many electrons and the same conductivity or Seebeck coefficient.", "While one sign of carrier conducts, the coefficient depends on how the relaxation time changes with energy, and not on its length. The second set of values has scattering in proportion to the density of states, which in doped crystals missed measurements by more, nearly always falling short, and sometimes had the wrong sign.", "The highest power factor is sought among the dopings of 10¹⁷ to 10²¹ per cm³ that give the coefficient the carriers' own sign, and leave the Fermi level within 0.5 eV of the gap.", "Doping only moves the Fermi level in the static crystal's bands, which is crude at 10²¹ per cm³. Phonon drag and polarons are left out, and whether the crystal can be so doped or so heated isn't calculated.", "The remaining notes are on the crystal's structure and ground state.", "The gap in r²SCAN is typically 20 to 30% too narrow, by our tests.", "With spin–orbit coupling a gap in r²SCAN is usually too narrow, so it needn't be nearer the real one than the gap without."], "caution": "Some of these results are doubtful; see the notes after them.", "values": {"net_doping_per_cm3": [1e+18, 1e+19, 1e+20, 1e+21], "seebeck_coefficient_microvolt_per_K": {"300 K": [-387, -198, -61, null], "600 K": [-478, -283, -114, null], "900 K": [-532, -335, -154, null]}, "seebeck_coefficient_with_scattering_by_density_of_states_microvolt_per_K": {"300 K": [-336, -154, -35, null], "600 K": [-426, -233, -73, null], "900 K": [-477, -281, -104, null]}, "conductivity_over_relaxation_time_1e18_per_ohm_m_s": {"300 K": [0.063, 0.62, 5.7, null], "600 K": [0.06, 0.59, 5.5, null], "900 K": [0.056, 0.56, 5.3, null]}, "fermi_level_above_the_conduction_band_bottom_eV": {"300 K": [-0.05, 0.02, 0.17, null], "600 K": [-0.16, -0.03, 0.15, null], "900 K": [-0.29, -0.1, 0.13, null]}, "conductivity_mass_in_electron_masses": {"300 K": [0.45, 0.45, 0.49, null], "600 K": [0.47, 0.48, 0.51, null], "900 K": [0.5, 0.5, 0.53, null]}, "seebeck_mass_in_electron_masses": {"300 K": [0.44, 0.44, 0.45, null], "600 K": [0.44, 0.44, 0.45, null], "900 K": [0.45, 0.45, 0.46, null]}, "highest_power_factor_over_relaxation_time_1e10_W_per_m_K2_s": {"300 K": 2.7, "600 K": 7.3, "900 K": 13}, "doping_at_that_power_factor_per_cm3": {"300 K": 3e+19, "600 K": 7e+19, "900 K": 1e+20}, "seebeck_coefficient_at_that_power_factor_microvolt_per_K": {"300 K": -130, "600 K": -137, "900 K": -144}, "gap_of_these_bands_eV": 5.0}, "structure": {"cell": {"a": 7.751}, "sites": [["Zn", "8c", 0.1872, 0.1872, 0.1872], ["B", "12d", 0.25, 0.5, 0], ["O", "24g", 0.145, 0.145, 0.4334], ["Te", "2a", 0, 0, 0]], "relaxed_in": "r²SCAN", "starting_structure": "a guess, made by putting other elements into another crystal's structure, and relaxing or resizing it with learned potentials"}, "ground_state": {"method": "r²SCAN", "program": "dft", "energy_above_hull_meV_per_atom": 1, "magnetic_order": "none"}, "notes_on_the_results": {"notes": ["The bands have a gap of 5.00 eV, against a gap of 5.12 eV without spin–orbit coupling.", "Within 0.3 eV of their bottom, the conduction bands have minima at Γ (one valley).", "A null Seebeck coefficient at one doping is where the Fermi level would lie over 0.5 eV beyond the gap, which wasn't calculated."]}, "run_times": {"this_property": ["r²SCAN+SOC single point with band energies, 3 runs (23 atoms, 4×4×4 k-mesh): from 9 s (bands at 8 k-points) to 28 s (bands at 52 k-points) on 16 vCPUs (AMD EPYC), summing to 48 s.", "BoltzTraP2, band interpolation and Boltzmann transport (23 atoms, 24 bands, 48 irreducible k-points): 7 s on 4 vCPUs (AMD EPYC).", "BoltzTraP2, band interpolation and search for valleys (23 atoms, 24 bands, 48 irreducible k-points): 2 s on 4 vCPUs (AMD EPYC).", "Together these used 13 vCPU-minutes."]}}